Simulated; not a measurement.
{"formula": "Mg2Pd8Sb", "space_group": "Immm", "property": "optical response and colour of a metal", "method": {"name": "r²SCAN", "program": "dft", "known_error": "In our tests on 21 metals, its reflectance near 633 nm missed the measured one by 4 percentage points in the median, but by 19 to 28 in copper, TiN and AuAl₂, and in an earlier test by 38 in VN."}, "notes": ["The spectrum is that of independent particles, without local fields or spin–orbit coupling. The free electrons' damping isn't calculated, but taken as 0.1 eV. The transitions between bands are smeared by 0.1 eV, and their lifetimes, which would smooth peaks and dips, are left out.", "A reflectance is a flat surface's at normal incidence, and the colour is that of its mirror reflection in daylight. They and ε are means over polarisations. The film is free-standing and has that mean ε, and the sunlight is AM1.5G. The sphere is far smaller than the wavelength, and a value for a range is a mean over photon energy.", "The lowest plasmon is taken as the first energy at which ε₁ rises through zero with an ε₂ under 2, or under 5 if that zero is sharp."], "structure": {"cell": {"a": 4.488, "b": 5.846, "c": 13.639}, "sites": [["Mg", "4i", 0, 0, 0.1877], ["Pd", "4g", 0, 0.236, 0], ["Pd", "4j", 0.5, 0, 0.3229], ["Pd", "8l", 0, 0.2662, 0.3522], ["Sb", "2c", 0.5, 0.5, 0]], "relaxed_in": "r²SCAN", "starting_structure": "a calculated one from the Alexandria database"}, "values": {"unscreened_plasma_energy_of_free_electrons_eV": 4.4, "least_unscreened_plasma_energy_over_polarisations_eV": 4.03, "polarisation_of_plasmon_and_onset": "along c", "lowest_plasmon_eV": null, "interband_onset_eV": null, "reflectance_percent": {"450 nm": 52, "550 nm": 57, "633 nm": 62, "650 nm": 62}, "permittivity_at_633_nm": {"ε1": -7.8, "ε2": 17}, "interband_ε2": {"0.5 eV": 67, "0.75 eV": 49, "1 eV": 38, "1.25 eV": 32, "1.5 eV": 26, "2 eV": 16, "3 eV": 9.7, "5 eV": 5.1}, "plasmonic_quality_−ε1/ε2_at_633_nm": 0.47, "colour_CIELAB": {"L*": 81, "a*": 1, "b*": 5, "C*": 6}, "sunlight_absorbed_by_an_opaque_piece_percent": 36, "daylight_through_a_10_nm_film_percent": 29, "width_of_hyperbolic_range_eV": 0.0, "absorption_of_a_small_sphere_in_water_um2_per_um3": {"400 to 700 nm": 21, "700 to 1350 nm": 4.8}, "mean_interband_ε2_from_800_to_2500_nm": 40}, "ground_state": {"method": "r²SCAN", "program": "dft", "energy_above_hull_meV_per_atom": 55, "magnetic_order": "none"}, "notes_on_the_results": {"notes": ["The free electrons' plasma energy is 4.40 eV (4.4 along a, 4.0 along b and 4.8 along c). The plasmon is given for light polarised along c, where the crystal conducts best. That polarisation's ε₁ first rises through zero at 6.78 eV, but with an ε₂ of 3.1 that is too damped to count as a plasmon. With such a loss a zero counts only if its width is under a fifth of its energy, and this one's width is 4.69 eV. That polarisation has no plasmon up to 24 eV.", "For light polarised along c, the ε₂ of the transitions between bands is already over 1 at 0.3 eV, the lowest energy that is looked at, so no onset is given.", "At 633 nm, depending on the polarisation, it reflects 61% along a, 64% along b and 60% along c, a contrast of 4 points.", "The absorption of a small sphere of it in water has no strong, clear peak between 0.5 and 5 eV, but rises to 83 μm² per μm³ by 5 eV. The sphere's plasmon needs ε₁ near −3.5 and a small ε₂.", "From 7.39 eV to 7.93 eV, ε₁ is negative for one polarisation and positive for another, and that is the widest of several such stretches. But to count as hyperbolic it has to be larger in size than ε₂ in both, and no such range is 0.05 eV wide. Within that stretch it comes nearest at 7.52 eV, where ε is 0.38 + 2.7i along a, −0.15 + 3.5i along b and 0.37 + 3.0i along c.", "The remaining notes are on the crystal's structure and ground state.", "Another structure of this formula, one from Alexandria in space group C2/m, lies 30 meV per atom below the crystal."]}, "run_times": {"this_property": ["r²SCAN single point with independent-particle optics (11 atoms, 320 k-points, 160-point k-mesh for the optics, 185 bands, k·p interpolation between the k-points): 3.1 min on 4 vCPUs (Intel Xeon)."]}}